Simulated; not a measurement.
{"step": "SiCl2N(CH3)2* → N(CH3)2* + SiCl2*", "face": "tetragonal MoSi₂(112)", "about": "Part of a network of reactions for the thermal atomic layer deposition of MoSi2 on itself. The slab was cut from the crystal at rev-vdW-DF2's lattice (a = 3.215, c = 7.867 Å), and is 8.3 Å thick, with its lowest 57% of atoms held and Si outermost. In rev-vdW-DF2 it had the lowest surface energy of 19 endings of 9 low-index faces that aren't polar, each in its smallest cell, at chemical potentials midway between those of the film's equilibria with its two neighbouring solids. In rev-vdW-DF2's tests of this slab with Cl, CO and an adatom, a finer k-mesh than the energies' moved an energy of adsorption by up to 0.02 eV (1.8%), a wider cell (where the site was the same) by 0.03 eV (2.3%), and more held layers by 0.09 eV (7.4%), where the percentages are of those energies' mean size. Its outer atoms shift off their symmetric places, in patterns that lie within 0.02 eV a cell of one another. The film is taken to be this form of the crystal, though it may grow in another, or be amorphous.", "method": "Plane-wave PAW DFT in our DFT code. rev-vdW-DF2 made the structures and vibrations, from starts that learned potentials proposed, and r²SCAN+rVV10, optB88-vdW and RPBE are single points on those structures. optB88-vdW is close kin to rev-vdW-DF2, so their agreement shows little, and RPBE has no dispersion, so it binds large fragments too weakly. A star marks what is adsorbed. Each fragment is alone in its cell on a clean face, where a film that grows is crowded and rough. Energies are electronic, with no zero-point energy unless they say so. The slab is Mo24Si60, with its lowest 48 atoms held, in a cell of 1.24 nm² by 25 Å, with a dipole correction. Its k-mesh is 2×2 shifted for structures and 3×3 for energies, which are extrapolated from a Gaussian smearing of 0.2 eV. Each energy had a search for lower electronic states. rev-vdW-DF2's also tested for a magnet, and the other methods have spin only where it found one. Wavenumbers are with the slab held still, so by the reduced mass the stretch of a bond to one of its atoms is too low, by up to about half where that atom is much the lighter. Reactants and products are each at their lowest found, and apart, from runs that aren't among those timed here. Atoms count as bonded within 1.22 times the sum of their covalent radii plus 0.1 Å, and hollows of different stacking aren't told apart.", "search": "The learned potential PET-MAD began 18 scans and 40 guesses with the bonds half made, and refined the lowest, which it also tried at 24 other places. Another learned potential climbed from 32 copies of the lowest tops. DFT tried 2 of the lowest paths, and a lower one may exist. Moves between sites and conformers are taken to be faster than the step. One calculator jumped between all these structures, which is the likely cause of any warning on its trajectory's energy.", "known_errors": ["Against 15 barriers of small molecules on Ru, Rh, Ir and NiAl, derived from measurements (three are those of functionals that match molecular beams, one of them RPBE), the mean absolute error was 0.41 eV (46% of the mean size) in rev-vdW-DF2, 0.50 (55%) in r²SCAN+rVV10, 0.35 (39%) in optB88-vdW and 0.16 (18%) in RPBE. On average rev-vdW-DF2 put the 7 from the gas 0.56 eV (77%) too low, the 5 splittings on the surface 0.29 eV (31%) too low and the 3 recombinations 0.28 eV (22%) too high. In rev-vdW-DF2, 29 differences between them of over 0.2 eV (0.87 on average) were 58% off, and 86% had the right sign. So rev-vdW-DF2 missed our pass mark (0.2 eV and 25%, with differences under 50% off and 85% right in sign). RPBE met it. Trends between faces are barely tested. No measured case had a halogen, a precursor or a large ligand, or was on Mo or a silicide.", "A random 162 steps were searched again on PET-MAD alone, about three times as hard and from another seed. In rev-vdW-DF2 its top was over 0.1 eV lower (about 14% of a typical barrier) in 24, and that much higher in 11. Only 10 of the lower ones were converged saddles that lead to the products, and those were at most 0.5 eV lower.", "As a test of the program alone, VASP made r²SCAN+rVV10 single points on the same structures for 1099 steps of smaller fragments without spin. Its barriers differed from our DFT code's by a mean 0.004 eV (0.6% of their mean size), and by at most 0.03."], "outcome": "The top is a saddle that was converged on DFT's forces, with a negative curvature along its mode. DFT relaxations from its two sides gave the structures before and after it. Those could stop at 0.05 eV/Å, so either may be a shelf and no true minimum.", "top_above_the_reactants_eV": {"rev-vdW-DF2": 0.39, "r²SCAN+rVV10": 0.48, "optB88-vdW": 0.36, "RPBE": 0.24, "range": "0.24 eV, 65% of their mean size (0.12 eV without RPBE)"}, "reaction_energy_eV": {"rev-vdW-DF2": 0.25, "r²SCAN+rVV10": 0.27, "optB88-vdW": 0.2, "RPBE": -0.16, "range": "0.43 eV, 195% of their mean size (0.07 eV without RPBE)", "signs": "differ, but only by RPBE's"}, "rates": {"about": "By transition-state theory, at kT/h over the highest in free energy of the top and the two sides, with no tunnelling, diffusion or count of equivalent paths. Where two fragments meet, a constant is per site, and is to be multiplied by both coverages. The adsorbate's atoms vibrate harmonically on a rigid slab, with imaginary modes and those under 50 cm⁻¹ raised to that, which understates the entropy of what is loosely bound.", "°C": [200, 300, 400], "forward": {"rev-vdW-DF2_zero_point_change_to_the_top_eV": -0.05, "rev-vdW-DF2_prefactor_over_the_top_at_300_°C_per_s": "8.5e+12", "log10_rate_constant_per_s": {"rev-vdW-DF2": [9.2, 9.9, 10.4], "r²SCAN+rVV10": [8.2, 9.1, 9.7], "optB88-vdW": [9.5, 10.1, 10.6], "RPBE": [10.8, 11.2, 11.5], "range": [2.6, 2.1, 1.8], "range_without_RPBE": [1.3, 1.0, 0.9]}}, "backward": {"rev-vdW-DF2_zero_point_change_to_the_top_eV": 0.01, "rev-vdW-DF2_prefactor_over_the_top_at_300_°C_per_s": "1.6e+11", "log10_rate_constant_per_s": {"rev-vdW-DF2": [9.6, 9.9, 10.1], "r²SCAN+rVV10": [8.8, 9.2, 9.5], "optB88-vdW": [9.4, 9.7, 9.9], "RPBE": [6.9, 7.6, 8.2], "range": [2.7, 2.3, 1.9], "range_without_RPBE": [0.8, 0.7, 0.6]}}}, "in_rev-vdW-DF2": {"apart": {"SiCl2N(CH3)2*": "N to 1 Si; Si to 1 Mo and 1 Si", "N(CH3)2*": "N to 1 Si", "SiCl2*": "Si to 1 Mo and 1 Si"}, "along_the_path": {"before": {"eV_against_the_top_on_the_structures_mesh": -0.36, "parting_N5–Si10_Å": 1.92, "bonded": "N to 1 Si; Si to 1 Mo and 1 Si"}, "top": {"eV_against_the_top_on_the_structures_mesh": 0.0, "parting_N5–Si10_Å": 2.61, "bonded": "N to 1 Si; Si to 1 Mo and 1 Si"}, "after": {"eV_against_the_top_on_the_structures_mesh": -0.02, "parting_N5–Si10_Å": 3.01, "bonded": "N to 1 Si; Si to 1 Mo and 1 Si"}}, "at_the_top": {"bonds_to_the_slab_Å": {"N5–Si(s)": [1.8], "Si10–Si(s)": [2.4], "Si10–Mo(s)": [2.56]}, "own_bonds_Å": {"C1–N5": 1.47, "N5–C6": 1.47, "Si10–Cl11": 2.11, "Si10–Cl12": 2.12}, "bader_charge_e": -0.75, "bader_charges_e": {"C1": 0.31, "N5": -1.38, "C6": 0.31, "Si10": 1.39, "Cl11": -0.74, "Cl12": -0.73}, "work_function_eV": {"clean": 4.58, "with_it": 4.65}, "d_band_centre_of_the_bonded_atoms_when_clean_eV": -0.28, "largest_move_of_a_slab_atom_Å": 0.32, "wavenumbers_cm-1": "48i 43 66 103 121 127 145 183 192 211 238 258 275 317 365 460 479 536 907 1026 1064 1113 1120 1212 1382 1408 1416 1428 1432 1446 2870 2876 2968 2971 3013 3022", "structure_Å": "C1 0.00 0.00 2.56; H2 0.21 0.21 3.62; H3 -0.25 0.95 2.07; H4 -0.87 -0.68 2.49; N5 1.19 -0.60 1.94; C6 1.59 -1.81 2.68; H7 1.76 -1.55 3.74; H8 0.80 -2.58 2.63; H9 2.52 -2.22 2.28; Si10 3.01 1.20 1.43; Cl11 2.03 2.49 2.78; Cl12 4.26 0.01 2.65; Si(s) 1.19 -0.73 0.14; Mo(s) 2.62 0.98 -1.08; Si(s) 4.65 2.47 0.22"}}, "run_times": ["a search for a fragment's poses with the learned potential PET-MAD (96 atoms): 840 s on 16 vCPUs (AMD EPYC).", "a search for a step's saddles with the learned potential PET-MAD (96 atoms): 1,396 s on 16 vCPUs (AMD EPYC).", "rev-vdW-DF2 search for a saddle and its ends in our DFT code, with the learned potential PET-MAD choosing the steps, 2 runs (96 atoms): 166 to 634 s each on 16 vCPUs (AMD EPYC).", "rev-vdW-DF2 relaxation of a slab in our DFT code (84 atoms): 23 s on 16 vCPUs (AMD EPYC).", "rev-vdW-DF2 single point on a slab in our DFT code, with a search for lower electronic states, 3 runs (84 to 96 atoms): 16 to 345 s each on 16 vCPUs (AMD EPYC).", "r²SCAN+rVV10 single point on a slab in our DFT code, with a search for lower electronic states, 2 runs (84 to 96 atoms): 92 to 158 s each on 16 vCPUs (AMD EPYC).", "optB88-vdW single point on a slab in our DFT code, with a search for lower electronic states, 2 runs (84 to 96 atoms): 29 to 64 s each on 16 vCPUs (AMD EPYC).", "RPBE single point on a slab in our DFT code, with a search for lower electronic states, 2 runs (84 to 96 atoms): 41 to 51 s each on 16 vCPUs (AMD EPYC).", "searches for saddles and their ends with a learned potential, and not DFT (96 atoms): 37 s on one shared H100.", "rev-vdW-DF2 force constants of an adsorbate by finite differences in our DFT code, 2 runs (96 atoms): 584 to 588 s each on 16 vCPUs (AMD EPYC)."]}